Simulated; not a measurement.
{"formula": "YBC", "space_group": "C2/m", "property": "Bader charges", "method": {"name": "r²SCAN, with Bader's analysis of the density", "program": "our DFT code", "known_error": "In our tests on over 100 crystals, our DFT code's and VASP's mean charges of an element differed by 0.01 e in the median, and by about 0.3 e at most, in perchlorates, where our DFT code's match a calculation with all the electrons."}, "notes": ["A Bader charge is not an oxidation state: in a salt it's usually smaller, and in an alloy it also counts how the atoms share the space.", "Our own script averages the atoms' charges, and gives any maximum of the density on a bond between two like atoms of a non-metal or metalloid to those atoms.", "Electrons between the atoms, as in an electride, count as an atom's unless the density has a maximum there."], "values": {"mean_charges_e": {"Y": 1.89, "B": 0.54, "C": -2.44}, "mean_basin_volumes_Å3": {"Y": 14.2, "B": 10.4, "C": 17.7}}, "structure": {"cell": {"a": 12.998, "b": 3.611, "c": 3.622, "beta": 96.07}, "sites": [["Y", "4i", 0.1511, 0, 0.2037], ["B", "4i", 0.4464, 0, 0.3687], ["C", "4i", 0.3363, 0, 0.2882]], "relaxed_in": "r²SCAN", "starting_structure": "a calculated one from the Alexandria database"}, "ground_state": {"method": "r²SCAN", "program": "our DFT code", "energy_above_hull_meV_per_atom": 26, "magnetic_order": "none"}, "run_times": {"this_property": ["Our DFT code, r²SCAN single point with Bader charges (6 atoms, 1,080 k-points): 17 s on 4 vCPUs (AMD EPYC)."]}}